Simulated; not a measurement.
{"formula": "VBr2·2H2O", "space_group": "C2/m", "property": "refractive index and optical absorption", "method": {"name": "r²SCAN+U+rVV10 by independent particles, moved to HSE06's gap, without excitons, local fields, phonons or spin–orbit coupling", "program": "dft", "known_error": "We have no test on magnets, and in our tests on 54 other crystals with direct gaps over 1.2 eV, it missed the refractive index measured below the gap by 3% on average."}, "notes": ["In a magnet one shift for all transitions is crude, and those within an ion's own shell, which colour many such crystals, are missing. Local fields would lower the index and the absorption most for light polarised perpendicular to its chains.", "The onsets share the error of HSE06's gap. In our tests on seven magnetic oxides of Ti or V, HSE06's gap was 0.9 to 2.2 eV wider than the measured one.", "The remaining notes are on the crystal's structure and ground state.", "In our tests on oxides, the gap in r²SCAN with a U missed measured ones by 0.5 eV on average, and was about as often too wide as too narrow.", "r²SCAN+U+rVV10 can choose the wrong magnetic order, or give one to a crystal that really has none."], "values": {"refractive_index_at_long_wavelengths": 1.74, "electronic_permittivity": 3.04, "refractive_index_at_589_nm": 1.77, "refractive_index_at_589_nm_by_polarisation": {"along b": 1.71, "at 37° from a": 1.77, "at 45° from c": 1.84}, "birefringence_at_long_wavelengths": 0.121, "birefringence_at_589_nm": 0.132, "abbe_number": 39, "onset_of_direct_absorption_at_1_per_μm_eV": 4.98, "onset_above_band_gap_eV": 1.05, "onset_of_direct_absorption_at_10_per_μm_eV": 5.73, "direct_absorption_at_589_nm_per_μm": 0, "efficiency_of_an_ideal_solar_cell_0.5_μm_thick_by_direct_absorption_percent": 0.0}, "structure": {"cell": {"a": 7.553, "b": 8.934, "c": 3.749, "beta": 97.33}, "sites": [["V", "2a", 0, 0, 0], ["O", "4g", 0, 0.2363, 0], ["H", "8j", 0.0805, 0.3008, 0.1541], ["Br", "4i", 0.2497, 0, 0.5577]], "relaxed_in": "r²SCAN+U+rVV10 (U = 1 eV on V)", "starting_structure": "a calculated one from the Alexandria database"}, "ground_state": {"method": "r²SCAN+U+rVV10", "program": "dft", "energy_above_hull_meV_per_atom": 0, "magnetic_order": "antiferromagnetic"}, "notes_on_the_results": {"notes": ["Every transition is moved up by 1.11 eV, which makes the least direct gap 3.97 eV, as in HSE06. The band gap in HSE06 is 3.93 eV, and without phonons nothing is absorbed between the two.", "The transition across r²SCAN+U+rVV10's least direct gap is forbidden or nearly so: its Kane energy 2|p|²/m is under 0.01 eV. No transition at that point up to 3.0 eV higher has a mean Kane energy of 1 eV.", "Direct absorption that is under 1 per μm, but can still matter in a thick piece, begins at the least direct gap of 3.97 eV.", "Some polarisation reaches 1 per μm at 4.77 eV, and at 5.07 eV all of them do, a spread of 0.30 eV. The first polarisation lies along b and the last along b, 0° apart. In between, the strongest absorption falls back to 0.57 per μm, at 4.91 eV.", "Up to 11 eV, the mean ε₂, smoothed by 0.1 eV, has peaks of 0.70 at 5.8 eV, 2.8 at 7.0 eV and 4.1 at 8.2 eV."]}, "run_times": {"this_property": ["HSE06 single point with band energies (18 atoms, 30 k-points, bands at 7 k-points, spin-polarised): 25 s on 16 vCPUs (Intel Xeon).", "r²SCAN+U+rVV10 single point with independent-particle optics (18 atoms, 180 k-points, 108 bands, k·p interpolation between the k-points, spin-polarised): 23 s on 16 vCPUs (AMD EPYC).", "r²SCAN+U+rVV10 single point with independent-particle optics (18 atoms, 180 k-points, 1 k-point for the optics, 39 empty bands, spin-polarised): 35 s on 16 vCPUs (Intel Xeon).", "Together these used 22 vCPU-minutes."]}}